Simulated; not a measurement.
{"formula": "MnInF3", "space_group": "Ama2", "property": "orbital make-up of the electronic states", "method": {"name": "r²SCAN+U (U = 1.7 eV on Mn), with Löwdin's projections of the states", "program": "our DFT code", "known_error": "In our tests on eleven compounds of Cr to Ni, VASP's U, which acts on other orbitals than our DFT code's, gave the d states 1 to 9 points more of the valence edge, in one made the lowest empty state another band's, and moved the d states' centre up by up to 0.4 eV and the anion's p down by up to 0.6 in the five where those were compared, while another choice of orbitals often changes a share by 10 to 60% of itself."}, "notes": ["Our DFT code projects the states on free atoms' orbitals, made orthogonal by Löwdin's method, and our own script averages over energy, so counts and shares are approximate.", "A shell's centre is the mean energy of the middle 80% of its filled states, over all its element's atoms, and its marks are the means around their 10% and 90% points. Its count includes its share of the bonds, so a formally empty shell has one too.", "What a shell has below the lowest energy that is counted, as in the 2s bands of N, O and F, is left out, so its count can be short.", "Energies are from the valence-band top, and states are counted down to −12 eV, or −17 for In 5s. A shell may have gaps between its marks, so its centre is a mean and needn't be a level. Weight in a distant band can pull a mark far out, and the centre too.", "The U lowers the filled states of the shell that it acts on and raises the empty ones, so these figures depend on its size.", "The shares of the highest filled and the lowest empty state are means over any states that are degenerate with them. Those within 0.3 eV can differ, since a flatter band nearby can outweigh that state.", "The rest of the states lies in shells that aren't named, such as most elements' outer s, or in no orbital, as between the atoms. Most metals' empty p shells aren't projected on, so their neighbours' counts and shares take in part of that weight.", "These states are calculated without spin–orbit coupling, which would split In 5p.", "The remaining notes are on the crystal's structure and ground state.", "In our tests on five chlorides and bromides, the gap in r²SCAN with a U was up to 1.5 eV too narrow. We have tested no fluoride, whose gap may be several eV too narrow.", "r²SCAN+U can choose the wrong magnetic order, or give one to a crystal that really has none."], "caution": "The crystal's structure or ground state is in some doubt; see the notes after the results.", "values": {"filled_shells": {"Mn 3d": {"electrons_per_atom": 5.1, "centre_eV": -2.71, "lower_mark_eV": -5.8, "upper_mark_eV": -1.2}, "In 5s": {"electrons_per_atom": 1.7, "centre_eV": -1.77, "lower_mark_eV": -6.1, "upper_mark_eV": -0.2}, "In 5p": {"electrons_per_atom": 0.6, "centre_eV": -3.2, "lower_mark_eV": -5.8, "upper_mark_eV": -0.4}, "F 2p": {"electrons_per_atom": 5.7, "centre_eV": -4.91, "lower_mark_eV": -6.4, "upper_mark_eV": -3.1}}, "shares_within_0.3_eV_of_the_valence_band_top_percent": {"In 5s": 69, "F 2p": 18, "In 5p": 9, "Mn 3d": 2, "the rest": 1}, "shares_within_0.3_eV_of_the_conduction_band_bottom_percent": {"In 5p": 60, "F 2p": 5, "In 5s": 3, "Mn 3d": 2, "the rest": 31}, "shares_of_the_highest_filled_state_percent": {"In 5s": 71, "F 2p": 19, "In 5p": 7, "Mn 3d": 2, "the rest": 1}, "shares_of_the_lowest_empty_state_percent": {"In 5p": 61, "F 2p": 5, "Mn 3d": 2, "In 5s": 1, "the rest": 32}}, "structure": {"cell": {"a": 4.039, "b": 13.65, "c": 6.732}, "sites": [["Mn", "4b", 0.25, 0.0995, 0], ["In", "4b", 0.25, 0.3737, 0.0018], ["F", "4b", 0.25, 0.1149, 0.2984], ["F", "4b", 0.25, 0.2266, 0.8555], ["F", "4b", 0.25, 0.4398, 0.4938]], "relaxed_in": "r²SCAN+U (U = 1.7 eV on Mn)", "starting_structure": "a calculated one from the Alexandria database"}, "ground_state": {"method": "r²SCAN+U", "program": "our DFT code", "energy_above_hull_meV_per_atom": 126, "magnetic_order": "antiferromagnetic"}, "notes_on_the_results": {"notes": ["The remaining notes are on the crystal's structure and ground state.", "Another structure of this formula, one from the Materials Project in space group R3m, lies 72 meV per atom below the crystal."]}, "run_times": {"this_property": ["Our DFT code, r²SCAN+U single point with density of states (20 atoms, 48 k-points, 567-point k-mesh for the density of states, spin-polarised): 2.3 min on 16 vCPUs (Intel Xeon)."]}}